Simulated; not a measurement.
{"formula": "TiCu4ZnGa2", "space_group": "P4/mmm", "property": "plasma frequency and Fermi velocity", "method": {"name": "r²SCAN", "program": "The DFT code and BoltzTraP2 26.3.1", "known_error": "In our tests on 28 metals, its plasma frequencies missed the measured ones by 13% in the median and were mostly too high, most of all in the magnets Fe and FeSn, at 1.7 and 2.6 times the measured."}, "notes": ["BoltzTraP2 interpolated the bands from 192 irreducible k-points. The sums over the Fermi surface are at 300 K, without spin–orbit coupling. The plasma frequency is Drude's, unscreened. All electrons are taken to have one mean free path λ, which isn't calculated. Correlations that make electrons heavier are left out."], "values": {"plasma_frequency_eV": 4.91, "rms_fermi_velocity_1e5_m_per_s": 6.1, "resistivity_times_mean_free_path_1e-16_ohm_m2": 13.0, "lowest_plasma_frequency_eV": 3.94, "highest_plasma_frequency_eV": 5.33, "resistivity_times_mean_free_path_along_best_axis_1e-16_ohm_m2": 11.3, "resistivity_times_mean_free_path_along_worst_axis_1e-16_ohm_m2": 19.0}, "structure": {"cell": {"a": 3.968, "c": 6.665}, "sites": [["Ti", "1a", 0, 0, 0], ["Cu", "4i", 0, 0.5, 0.2614], ["Zn", "1d", 0.5, 0.5, 0.5], ["Ga", "1b", 0, 0, 0.5], ["Ga", "1c", 0.5, 0.5, 0]], "relaxed_in": "r²SCAN", "starting_structure": "a calculated one from the Open Quantum Materials Database"}, "ground_state": {"method": "r²SCAN", "program": "dft", "energy_above_hull_meV_per_atom": 72, "magnetic_order": "none"}, "notes_on_the_results": {"notes": ["The plasma frequency is 5.33 eV in the ab plane and 3.94 along c, with a root mean square of 4.91. On their own k-mesh, these sums have 0.33 states per eV and atom at the Fermi level.", "The resistivity times λ is 11.3 × 10⁻¹⁶ Ω m² in the ab plane and 19.0 along c, with a harmonic mean of 13.0."]}, "run_times": {"this_property": ["r²SCAN single point with band energies, 2 runs (8 atoms, 392 k-points): 9 s (bands at 84 k-points) and 11 s (bands at 192 k-points) on 4 vCPUs (AMD EPYC).", "r²SCAN single point with band energies (8 atoms, 392 k-points, bands at 320 k-points): 14 s on 16 vCPUs (Intel Xeon).", "BoltzTraP2, band interpolation and Boltzmann transport, 2 runs (8 atoms, 5 bands): 7 s (84 irreducible k-points) and 8 s (192 irreducible k-points) on 4 vCPUs (AMD EPYC).", "Together these used 6.1 vCPU-minutes."]}}